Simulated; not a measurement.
{"formula": "Y2Mg3Ag", "space_group": "Pmm2", "property": "electric field gradients and quadrupole couplings", "method": {"name": "r²SCAN", "program": "dft", "known_error": "In our tests on 74 crystals, none a known magnet or with a U, 83 quadrupole couplings lay typically 10% from the measured ones, but small ones can be far off, and in four salts with nearly degenerate d orbitals Fe's Mössbauer splittings were mostly 1.6 to 3 times too large."}, "notes": ["The gradients are for atoms at rest. Vzz is the tensor's principal value of largest size. A coupling is the size of eQVzz/h, for the isotope's tabulated quadrupole moment Q (Stone, IAEA, INDC(NDS)-0833, 2021). A site's number counts its element's sites in the structure's order.", "The gradients are those of the magnetic state, whose order, uneven filling of the orbitals or slight distortion can give a site a gradient or an asymmetry that the structure's symmetry forbids. Where it makes a site's atoms differ, the largest is given. An NQR line leaves out the hyperfine field of that order, which would split it."], "caution": "Some of these results are doubtful; see the notes after them.", "structure": {"cell": {"a": 3.418, "b": 5.028, "c": 8.711}, "sites": [["Y", "1a", 0, 0, 0], ["Y", "1b", 0, 0.5, 0.464], ["Mg", "1c", 0.5, 0, 0.3159], ["Mg", "1c", 0.5, 0, 0.6526], ["Mg", "1d", 0.5, 0.5, 0.8214], ["Ag", "1d", 0.5, 0.5, 0.1492]], "relaxed_in": "r²SCAN", "starting_structure": "a calculated one from the Alexandria database"}, "values": {"sites": {"Y1": {"Vzz_1e21_V_per_m2": -0.5, "asymmetry": 0.41}, "Y2": {"Vzz_1e21_V_per_m2": 1.04, "asymmetry": 0.9}, "Mg1": {"Vzz_1e21_V_per_m2": 1.52, "asymmetry": 0.39, "Vzz_axis": "along a", "isotope": "25Mg", "quadrupole_coupling_size_MHz": 7.3, "highest_NQR_line_MHz": 2.13}, "Mg2": {"Vzz_1e21_V_per_m2": 1.52, "asymmetry": 0.27, "Vzz_axis": "along a", "isotope": "25Mg", "quadrupole_coupling_size_MHz": 7.32, "highest_NQR_line_MHz": 2.16}, "Mg3": {"Vzz_1e21_V_per_m2": 1.6, "asymmetry": 0.26, "Vzz_axis": "along a", "isotope": "25Mg", "quadrupole_coupling_size_MHz": 7.71, "highest_NQR_line_MHz": 2.28}, "Ag": {"Vzz_1e21_V_per_m2": 8.75, "asymmetry": 0.27}}}, "ground_state": {"method": "r²SCAN", "program": "dft", "energy_above_hull_meV_per_atom": 87, "magnetic_order": "ferromagnetic", "kind_of_order_is_decided_in_this_method": false}, "notes_on_the_results": {"notes": ["At Y1, Y2 and Ag, a coarser mesh of k-points may change the gradient by up to a quarter, or by 0.04 × 10²¹ V/m² where it is small.", "Where the asymmetry is near 1, Vzz's sign and axis say little.", "The remaining notes are on the crystal's structure and ground state.", "The magnetic order is undecided, since the lowest states are too close to rank with confidence. DFT often gives a metal weak moments that the real one lacks, so this one's may not be real."]}, "run_times": {"this_property": ["r²SCAN single point with electric field gradients, 2 runs (6 atoms, spin-polarised): 1.8 min (1,170 k-points) and 2.3 min (2,618 k-points) on 16 vCPUs (Intel Xeon)."]}}